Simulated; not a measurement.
{"fragment": "MoN(CO)", "formula": "MoCNO", "face": "Mo(110)", "about": "Part of a network of reactions for the thermal atomic layer deposition of Mo on itself. The slab was cut from the crystal at rev-vdW-DF2's lattice (a = 3.149 Å), and is 6.7 Å thick, with its lowest 50% of atoms held. In rev-vdW-DF2's tests of this slab with Cl, CO and an adatom, a finer k-mesh than the energies' moved an energy of adsorption by up to 0.03 eV (1.5%), a wider cell (where the site was the same) by 0.02 eV (0.8%), and more held layers by 0.02 eV (0.9%), where the percentages are of those energies' mean size. ", "method": "Plane-wave PAW DFT. rev-vdW-DF2 made the structures and vibrations, from starts that learned potentials proposed, and r²SCAN+rVV10, optB88-vdW and RPBE are single points on those structures. optB88-vdW is close kin to rev-vdW-DF2, so their agreement shows little, and RPBE has no dispersion, so it binds large fragments too weakly. A star marks what is adsorbed. Each fragment is alone in its cell on a clean face, where a film that grows is crowded and rough. Energies are electronic, with no zero-point energy unless they say so. The slab is Mo64, with its lowest 32 atoms held, in a cell of 1.12 nm² by 22.5 Å, with a dipole correction. Its k-mesh is 2×2 shifted for structures and 3×3 for energies, which are extrapolated from a Gaussian smearing of 0.2 eV. Each energy had a search for lower electronic states. rev-vdW-DF2's also tested for a magnet, and the other methods have spin only where it found one. Free molecules and solids were relaxed in rev-vdW-DF2 too, in cells and meshes of their own, and each method has one cutoff for them and the slab. Atoms count as bonded within 1.22 times the sum of their covalent radii plus 0.1 Å, and hollows of different stacking aren't told apart. Wavenumbers are with the slab held still, so by the reduced mass the stretch of a bond to one of its atoms is too low, by up to about half where that atom is much the lighter.", "search": "The learned potential PET-MAD relaxed 112 starts, which were made by docking it at random sites. It then tried 64 changes to the lowest. Another learned potential relaxed 144 more starts. DFT relaxed 6 of the proposed structures.", "known_errors": ["Against 9 binding energies of H, O and small molecules on Ru, Rh and Ir, derived from measurements, the mean absolute error was 0.33 eV (29% of the mean size) in rev-vdW-DF2, 0.49 (43%) in r²SCAN+rVV10, 0.33 (29%) in optB88-vdW and 0.29 (25%) in RPBE. In rev-vdW-DF2, all of them were too strong. RPBE's error is mostly that of NH₃ and two alkanes, which it binds too weakly or not at all. In rev-vdW-DF2, 7 differences between them of over 0.2 eV (0.61 on average) were 25% off, and 100% had the right sign. So rev-vdW-DF2 missed our pass mark (0.2 eV and 25%, with differences under 50% off and 85% right in sign). Trends between faces are barely tested. No measured case had a halogen, a precursor or a large ligand, or was on Mo or a compound.", "In all 26 whole reactions that were checked against tabulated enthalpies (of metal halides, carbonyls and RuO₄), all four methods put the way from the gaseous precursor to the film too far uphill, by a mean 1.6 to 1.9 eV a molecule (47% to 57% of the mean size). Their spread doesn't show this error, and how it's shared among the steps is unknown.", "A random 75 early fragments were searched again, about three times as hard and from another seed. In rev-vdW-DF2 that found a state over 0.1 eV lower (3% of a mean formation energy) in 6 of them, by at most 0.8 eV. The larger ones among them had had about 50 to 65 starts on PET-MAD, where later ones have 112."], "first_starts_that_became_something_else_on_PET-MAD": {"MoOCN*": 1}, "formation_energy_eV": {"reaction": "Mo(solid) + CH4(g) + H2O(g) + NH3(g) → MoN(CO)* + 4.5 H2(g)", "rev-vdW-DF2": 0.31, "r²SCAN+rVV10": 0.49, "optB88-vdW": 0.14, "RPBE": 1.08, "range": "0.94 eV, 186% of their mean size (0.35 eV without RPBE)", "signs": "agree"}, "in_rev-vdW-DF2": {"bonded": "Mo to 4 Mo; C to 1 Mo; N to 3 Mo", "bonds_to_the_slab_Å": {"Mo1–Mo(s)": [2.49, 2.49, 2.89, 2.94], "C2–Mo(s)": [1.97], "N4–Mo(s)": [2.07, 2.08, 2.11]}, "own_bonds_Å": {"Mo1–C2": 2.22, "Mo1–O3": 2.21, "C2–O3": 1.23, "Mo1–N4": 2.04}, "bader_charge_e": -1.46, "bader_charges_e": {"Mo1": 0.68, "C2": 0.29, "O3": -1.13, "N4": -1.3}, "work_function_eV": {"clean": 4.84, "with_it": 4.76}, "d_band_centre_of_the_bonded_atoms_when_clean_eV": -0.21, "largest_move_of_a_slab_atom_Å": 0.21, "wavenumbers_cm-1": "59 125 145 215 270 343 403 433 482 524 532 1526", "poses_and_their_eV_above_it_on_the_structures_mesh": [["Mo to 4 Mo; C to 3 Mo; N to 3 Mo", 0.0], ["Mo to 4 Mo; C to 1 Mo; N to 3 Mo", 0.0], ["Mo to 4 Mo; C to 3 Mo; O to 2 Mo; N to 3 Mo", 0.07], ["Mo to 4 Mo; C to 3 Mo; O to 1 Mo; N to 3 Mo", 0.23]], "structure_Å": "Mo1 0.00 0.00 1.93; C2 2.10 -0.69 2.06; O3 1.80 -0.27 3.18; N4 -1.92 -0.30 1.32; Mo(s) -1.77 1.35 0.09; Mo(s) -0.70 -1.37 -0.03; Mo(s) 0.97 1.35 0.07; Mo(s) 1.99 -1.26 0.18; Mo(s) -3.41 -1.16 0.16"}, "run_times": ["a search for a fragment's poses with the learned potential PET-MAD (68 atoms): 398 s on 16 vCPUs (AMD EPYC).", "relaxations with a learned potential, and not DFT (68 atoms): 23 s on one shared H100.", "rev-vdW-DF2 relaxation of a slab, 7 runs (64 to 68 atoms): 29 to 260 s each on 16 vCPUs (AMD EPYC).", "rev-vdW-DF2 single point on a slab, with a search for lower electronic states, 4 runs (64 to 68 atoms): 19 to 415 s each on 16 vCPUs (AMD EPYC).", "r²SCAN+rVV10 single point on a slab, with a search for lower electronic states, 2 runs (64 to 68 atoms): 123 to 204 s each on 16 vCPUs (AMD EPYC).", "optB88-vdW single point on a slab, with a search for lower electronic states, 2 runs (64 to 68 atoms): 37 to 55 s each on 16 vCPUs (AMD EPYC).", "RPBE single point on a slab, with a search for lower electronic states, 2 runs (64 to 68 atoms): 32 to 63 s each on 16 vCPUs (AMD EPYC).", "rev-vdW-DF2 force constants of an adsorbate by finite differences in the DFT code (68 atoms): 510 s on 16 vCPUs (AMD EPYC)."]}